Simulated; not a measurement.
{"formula": "Cs2Cu2PaSe4", "space_group": "C2/m", "property": "band gap", "method": {"name": "HSE06, without phonons or spin–orbit coupling", "program": "dft", "known_error": "We have no test on such magnets, and in our tests on four magnetic dioxides of actinides HSE06 missed the measured gap by 0.3 eV on average."}, "notes": ["Whether the gap is direct is judged in the zone of the magnetic cell, which is twice as large as the crystal's primitive cell and folds its bands.", "Spin–orbit coupling, which is left out, splits a partly filled f shell, and may change this gap markedly.", "The remaining notes are on the crystal's structure and ground state.", "Few compounds of Pa have been made, so a missing competing phase is likelier than usual.", "A partly filled 5f shell has several states in r²SCAN, and a calculation can end in one that is up to 0.1 eV per atom above the lowest, with another gap and another ranking of the magnetic orders.", "r²SCAN puts the filled 5f levels of protactinium too high and the empty ones too low, so the real gap may be much wider than r²SCAN's.", "r²SCAN+rVV10 can choose the wrong magnetic order, or give one to a crystal that really has none."], "caution": "The crystal's structure or ground state is in some doubt; see the notes after the results.", "structure": {"cell": {"a": 15.107, "b": 4.172, "c": 8.346, "beta": 108.11}, "sites": [["Cs", "4i", 0.1406, 0, 0.5619], ["Cu", "4i", 0.3226, 0, 0.0153], ["Pa", "2a", 0, 0, 0], ["Se", "4i", 0.1968, 0, 0.1552], ["Se", "4i", 0.4783, 0, 0.2252]], "relaxed_in": "r²SCAN+rVV10", "starting_structure": "a calculated one from the Alexandria database"}, "values": {"band_gap_eV": 1.69, "gap_type": "direct", "least_direct_gap_eV": 1.69, "band_gap_with_spin_orbit_eV": null}, "ground_state": {"method": "r²SCAN+rVV10", "program": "dft", "energy_above_hull_meV_per_atom": 0, "band_gap_eV": 0.56, "band_gap_with_spin_orbit_eV": 0.41, "magnetic_order": "antiferromagnetic"}, "notes_on_the_results": {"notes": ["HSE06 with spin–orbit coupling isn't set up here for magnets. The change that the coupling makes in r²SCAN+rVV10 would leave a gap of 1.54 eV, but what it does to this partly filled shell there needn't hold in HSE06.", "The remaining notes are on the crystal's structure and ground state.", "The ground state's moments on protactinium are the spins alone, without the orbital moments that spin–orbit coupling brings. The real moments on protactinium, and their order, may be quite different, or they may vanish.", "Against the structure on which the magnetic orders were first compared, the lowest one's relaxation strains the crystal by up to 2.4% and shifts atoms by up to 0.04 Å.", "The ground state's band edges weren't searched for again with spin–orbit coupling, so its gap with that may be too wide."]}, "run_times": {"this_property": ["HSE06 single point with band energies, 2 runs (18 atoms, 18 k-points, bands at 7 k-points, spin-polarised): 14 to 39 min each on 16 vCPUs.", "PBEsol+U single point, 2 runs (18 atoms, 8 k-points, spin-polarised): 43 s to 12 min each on 4 vCPUs (Intel Xeon).", "PBEsol+U search for the lowest filling of the orbitals (18 atoms, 8 k-points, spin-polarised, light settings): 4.6 min on 4 vCPUs (Intel Xeon).", "Together these used 15 vCPU-hours."]}}